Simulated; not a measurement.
{"material": "amorphous Y₀.₈Si₀.₂O₁.₃₇N₀.₁₅ on GaN", "family": "amorphous insulators on GaN and silicon carbide", "design": {"channel": "GaN", "host": "Y", "guest": "Si", "share": 0.2, "nitrogen": 0.1}, "what": "one periodic stack of amorphous Y₀.₈Si₀.₂O₁.₃₇N₀.₁₅ and GaN(0001), with two interfaces", "formula": "Ga120Y36H18N128O69Si9", "method": "Quenched from the melt with the learned potential PET-MAD, and partly relaxed in r²SCAN with the channel's inner planes held. The barriers use this stack's line-up, HSE06 edges for the channel, and dielectric-dependent PBE0 edges for the vibrating glass. The channel is two mirrored halves, whose backs are capped with hydrogen and face each other across a gap.", "check_against_measurements": {"summary": "Barriers for holes were compared with 18 photoemission values from three groups, mostly of simple oxides on GaN. A change of insulator within one group's values was 0.63 eV off, against 1.03 eV for predicting no change, but among the metal oxides alone it was hardly better than predicting no change. Barriers for electrons failed the same check (1.6 eV off, no better than no change), and oxynitrides, the interface's own dipole and the other properties are unchecked.", "properties": {"barrier for holes": {"bar": "missed, with an error in a change of 0.63 eV, where 0.5 was allowed and predicting no change gives 1.03", "least_change_taken_as_resolved": "0.65 eV"}}, "failed": {"barrier for electrons": "an error in a change of 1.63 eV, against a bar of 0.50 and 1.60 for predicting no change"}}, "known_limit": "Against 12 measured cases on GaN and SiC, ten of this method's conduction edges were within about 0.8 eV, as often high as low. MgO's was about 3 eV too low, and that of an oxide of Al and Ti 1.5 eV too high. So a change in the barrier for electrons between insulators was no better than predicting none.", "caveats": ["By our own rule, a cell is partly crystallised if its cations' strongest Bragg peak is over half a perfect crystal's. Glassy ones have 0.15 to 0.4 of it, and some lie between.", "The hybrid's gaps of these glasses can miss those of real films by about 2 eV either way. Silica's is 9.9 eV against a measured 8.9 (Afanas'ev and Stesmans, 2000), and MgO's barriers on GaN are 2.3 eV for holes and 0.1 for electrons, against a measured 1.2 and 2.8 (Supardan and colleagues, 2019)."], "quench_ps": 13.8, "partly_crystallised": false, "strongest_bragg_peak_of_the_cations": 0.292, "barriers_ev": {"electrons": 1.611, "holes": 0.478}, "r2scan_gap_at_one_k_point_ev": 1.992, "largest_force_left_ev_angstrom": 0.089, "structure_from_learned_potential": {"lattice_angstrom": [[9.567, 5.524, 0.0], [-9.567, 5.524, 0.0], [0.0, 0.0, 47.762]], "sites_fractional": [["Ga", 0.9999, 0.5037, 0.588], ["Ga", 0.1623, 0.8347, 0.5876], ["Ga", 0.0035, 0.0093, 0.5885], ["Ga", 0.1712, 0.345, 0.5904], ["Ga", 0.3359, 0.6753, 0.5868], ["Ga", 0.333, 0.1715, 0.586], ["Ga", 0.5016, 0.5026, 0.5787], ["Ga", 0.6667, 0.838, 0.5861], ["Ga", 0.4972, 0.0046, 0.5896], ["Ga", 0.6727, 0.3407, 0.5881], ["Ga", 0.8363, 0.6724, 0.5896], ["Ga", 0.8339, 0.1707, 0.5885], ["N", 0.1671, 0.6694, 0.5741], ["N", 0.3322, 0.0023, 0.5745], ["N", 0.1687, 0.178, 0.5743], ["N", 0.3357, 0.5072, 0.5737], ["N", 0.5003, 0.8412, 0.574], ["N", 0.5045, 0.337, 0.573], ["N", 0.6683, 0.6713, 0.5734], ["N", 0.8346, 0.0047, 0.5744], ["N", 0.6654, 0.1692, 0.5752], ["N", 0.8351, 0.5062, 0.5738], ["N", 0.9992, 0.8399, 0.5741], ["N", 0.0018, 0.3361, 0.5748], ["Ga", 0.1659, 0.6668, 0.5333], ["Ga", 0.3333, 0.9994, 0.5335], ["Ga", 0.1661, 0.1682, 0.5336], ["Ga", 0.3307, 0.5001, 0.5322], ["Ga", 0.4998, 0.8349, 0.5331], ["Ga", 0.501, 0.3317, 0.5319], ["Ga", 0.6697, 0.6693, 0.5321], ["Ga", 0.8346, 0.0015, 0.5334], ["Ga", 0.6665, 0.1664, 0.5338], ["Ga", 0.8338, 0.501, 0.5334], ["Ga", 1.0, 0.8344, 0.5335], ["Ga", 0.0001, 0.3334, 0.5338], ["N", 0.0, 0.5, 0.5197], ["N", 0.1667, 0.8333, 0.5197], ["N", 0.0, 0.0, 0.5197], ["N", 0.1667, 0.3333, 0.5197], ["N", 0.3333, 0.6667, 0.5197], ["N", 0.3333, 0.1667, 0.5197], ["N", 0.5, 0.5, 0.5197], ["N", 0.6667, 0.8333, 0.5197], ["N", 0.5, 0.0, 0.5197], ["N", 0.6667, 0.3333, 0.5197], ["N", 0.8333, 0.6667, 0.5197], ["N", 0.8333, 0.1667, 0.5197], ["Ga", 0.0, 0.5, 0.4787], ["Ga", 0.1667, 0.8333, 0.4787], ["Ga", 0.0, 0.0, 0.4787], ["Ga", 0.1667, 0.3333, 0.4787], ["Ga", 0.3333, 0.6667, 0.4787], ["Ga", 0.3333, 0.1667, 0.4787], ["Ga", 0.5, 0.5, 0.4787], ["Ga", 0.6667, 0.8333, 0.4787], ["Ga", 0.5, 0.0, 0.4787], ["Ga", 0.6667, 0.3333, 0.4787], ["Ga", 0.8333, 0.6667, 0.4787], ["Ga", 0.8333, 0.1667, 0.4787], ["N", 0.1667, 0.6667, 0.4653], ["N", 0.3333, 1.0, 0.4653], ["N", 0.1667, 0.1667, 0.4653], ["N", 0.3333, 0.5, 0.4653], ["N", 0.5, 0.8333, 0.4653], ["N", 0.5, 0.3333, 0.4653], ["N", 0.6667, 0.6667, 0.4653], ["N", 0.8333, 1.0, 0.4653], ["N", 0.6667, 0.1667, 0.4653], ["N", 0.8333, 0.5, 0.4653], ["N", 0.0, 0.8333, 0.4653], ["N", 1.0, 0.3333, 0.4653], ["Ga", 0.1667, 0.6667, 0.4243], ["Ga", 0.3333, 1.0, 0.4243], ["Ga", 0.1667, 0.1667, 0.4243], ["Ga", 0.3333, 0.5, 0.4243], ["Ga", 0.5, 0.8333, 0.4243], ["Ga", 0.5, 0.3333, 0.4243], ["Ga", 0.6667, 0.6667, 0.4243], ["Ga", 0.8333, 1.0, 0.4243], ["Ga", 0.6667, 0.1667, 0.4243], ["Ga", 0.8333, 0.5, 0.4243], ["Ga", 0.0, 0.8333, 0.4243], ["Ga", 1.0, 0.3333, 0.4243], ["N", 0.0, 0.5, 0.4109], ["N", 0.1667, 0.8333, 0.4109], ["N", 0.0, 0.0, 0.4109], ["N", 0.1667, 0.3333, 0.4109], ["N", 0.3333, 0.6667, 0.4109], ["N", 0.3333, 0.1667, 0.4109], ["N", 0.5, 0.5, 0.4109], ["N", 0.6667, 0.8333, 0.4109], ["N", 0.5, 0.0, 0.4109], ["N", 0.6667, 0.3333, 0.4109], ["N", 0.8333, 0.6667, 0.4109], ["N", 0.8333, 0.1667, 0.4109], ["Ga", 0.0, 0.5, 0.3699], ["Ga", 0.1667, 0.8333, 0.3699], ["Ga", 0.0, 0.0, 0.3699], ["Ga", 0.1667, 0.3333, 0.3699], ["Ga", 0.3333, 0.6667, 0.3699], ["Ga", 0.3333, 0.1667, 0.3699], ["Ga", 0.5, 0.5, 0.3699], ["Ga", 0.6667, 0.8333, 0.3699], ["Ga", 0.5, 0.0, 0.3699], ["Ga", 0.6667, 0.3333, 0.3699], ["Ga", 0.8333, 0.6667, 0.3699], ["Ga", 0.8333, 0.1667, 0.3699], ["N", 0.1667, 0.6667, 0.3565], ["N", 0.3333, 1.0, 0.3565], ["N", 0.1667, 0.1667, 0.3565], ["N", 0.3333, 0.5, 0.3565], ["N", 0.5, 0.8333, 0.3565], ["N", 0.5, 0.3333, 0.3565], ["N", 0.6667, 0.6667, 0.3565], ["N", 0.8333, 1.0, 0.3565], ["N", 0.6667, 0.1667, 0.3565], ["N", 0.8333, 0.5, 0.3565], ["N", 0.0, 0.8333, 0.3565], ["N", 1.0, 0.3333, 0.3565], ["H", 0.3333, 1.0, 0.3352], ["H", 0.1667, 0.1667, 0.3352], ["H", 0.3333, 0.5, 0.3352], ["H", 0.5, 0.8333, 0.3352], ["H", 0.6667, 0.6667, 0.3352], ["H", 0.6667, 0.1667, 0.3352], ["H", 0.8333, 0.5, 0.3352], ["H", 0.0, 0.8333, 0.3352], ["H", 1.0, 0.3333, 0.3352], ["Ga", 0.9976, 0.497, 0.0015], ["Ga", 0.172, 0.8353, 0.0086], ["Ga", 0.0, 0.0073, 0.0021], ["Ga", 0.1678, 0.3345, 0.0041], ["Ga", 0.338, 0.6666, 0.0021], ["Ga", 0.3265, 0.1525, 0.9973], ["Ga", 0.4997, 0.4946, 0.9981], ["Ga", 0.6701, 0.8314, 0.997], ["Ga", 0.5052, 0.994, 0.999], ["Ga", 0.6591, 0.3244, 0.9972], ["Ga", 0.8393, 0.6682, 0.0004], ["Ga", 0.833, 0.1693, 0.9976], ["N", 0.1668, 0.6643, 0.0143], ["N", 0.3412, 0.9978, 0.0146], ["N", 0.1696, 0.1679, 0.0145], ["N", 0.3388, 0.5013, 0.0146], ["N", 0.5048, 0.8294, 0.0135], ["N", 0.4942, 0.325, 0.012], ["N", 0.6688, 0.6645, 0.0121], ["N", 0.829, 0.0001, 0.013], ["N", 0.6664, 0.1638, 0.0128], ["N", 0.8297, 0.4954, 0.0123], ["N", 0.0048, 0.8382, 0.0142], ["N", 0.9976, 0.3315, 0.0144], ["Ga", 0.1667, 0.6645, 0.0558], ["Ga", 0.3372, 0.0029, 0.0553], ["Ga", 0.1681, 0.1667, 0.0548], ["Ga", 0.3354, 0.5004, 0.055], ["Ga", 0.5018, 0.8338, 0.0542], ["Ga", 0.4995, 0.3323, 0.053], ["Ga", 0.6658, 0.6665, 0.0534], ["Ga", 0.8312, 0.0002, 0.0538], ["Ga", 0.6672, 0.1669, 0.0535], ["Ga", 0.8315, 0.4983, 0.0538], ["Ga", 0.9986, 0.8338, 0.0556], ["Ga", 0.9984, 0.3317, 0.0548], ["N", 0.0, 0.5, 0.0678], ["N", 0.1667, 0.8333, 0.0678], ["N", 0.0, 0.0, 0.0678], ["N", 0.1667, 0.3333, 0.0678], ["N", 0.3333, 0.6667, 0.0678], ["N", 0.3333, 0.1667, 0.0678], ["N", 0.5, 0.5, 0.0678], ["N", 0.6667, 0.8333, 0.0678], ["N", 0.5, 0.0, 0.0678], ["N", 0.6667, 0.3333, 0.0678], ["N", 0.8333, 0.6667, 0.0678], ["N", 0.8333, 0.1667, 0.0678], ["Ga", 0.0, 0.5, 0.1088], ["Ga", 0.1667, 0.8333, 0.1088], ["Ga", 0.0, 0.0, 0.1088], ["Ga", 0.1667, 0.3333, 0.1088], ["Ga", 0.3333, 0.6667, 0.1088], ["Ga", 0.3333, 0.1667, 0.1088], ["Ga", 0.5, 0.5, 0.1088], ["Ga", 0.6667, 0.8333, 0.1088], ["Ga", 0.5, 0.0, 0.1088], ["Ga", 0.6667, 0.3333, 0.1088], ["Ga", 0.8333, 0.6667, 0.1088], ["Ga", 0.8333, 0.1667, 0.1088], ["N", 0.1667, 0.6667, 0.1222], ["N", 0.3333, 1.0, 0.1222], ["N", 0.1667, 0.1667, 0.1222], ["N", 0.3333, 0.5, 0.1222], ["N", 0.5, 0.8333, 0.1222], ["N", 0.5, 0.3333, 0.1222], ["N", 0.6667, 0.6667, 0.1222], ["N", 0.8333, 1.0, 0.1222], ["N", 0.6667, 0.1667, 0.1222], ["N", 0.8333, 0.5, 0.1222], ["N", 0.0, 0.8333, 0.1222], ["N", 1.0, 0.3333, 0.1222], ["Ga", 0.1667, 0.6667, 0.1631], ["Ga", 0.3333, 1.0, 0.1631], ["Ga", 0.1667, 0.1667, 0.1631], ["Ga", 0.3333, 0.5, 0.1631], ["Ga", 0.5, 0.8333, 0.1631], ["Ga", 0.5, 0.3333, 0.1631], ["Ga", 0.6667, 0.6667, 0.1631], ["Ga", 0.8333, 1.0, 0.1631], ["Ga", 0.6667, 0.1667, 0.1631], ["Ga", 0.8333, 0.5, 0.1631], ["Ga", 0.0, 0.8333, 0.1631], ["Ga", 1.0, 0.3333, 0.1631], ["N", 0.0, 0.5, 0.1765], ["N", 0.1667, 0.8333, 0.1765], ["N", 0.0, 0.0, 0.1765], ["N", 0.1667, 0.3333, 0.1765], ["N", 0.3333, 0.6667, 0.1765], ["N", 0.3333, 0.1667, 0.1765], ["N", 0.5, 0.5, 0.1765], ["N", 0.6667, 0.8333, 0.1765], ["N", 0.5, 0.0, 0.1765], ["N", 0.6667, 0.3333, 0.1765], ["N", 0.8333, 0.6667, 0.1765], ["N", 0.8333, 0.1667, 0.1765], ["Ga", 0.0, 0.5, 0.2175], ["Ga", 0.1667, 0.8333, 0.2175], ["Ga", 0.0, 0.0, 0.2175], ["Ga", 0.1667, 0.3333, 0.2175], ["Ga", 0.3333, 0.6667, 0.2175], ["Ga", 0.3333, 0.1667, 0.2175], ["Ga", 0.5, 0.5, 0.2175], ["Ga", 0.6667, 0.8333, 0.2175], ["Ga", 0.5, 0.0, 0.2175], ["Ga", 0.6667, 0.3333, 0.2175], ["Ga", 0.8333, 0.6667, 0.2175], ["Ga", 0.8333, 0.1667, 0.2175], ["N", 0.1667, 0.6667, 0.2309], ["N", 0.3333, 1.0, 0.2309], ["N", 0.1667, 0.1667, 0.2309], ["N", 0.3333, 0.5, 0.2309], ["N", 0.5, 0.8333, 0.2309], ["N", 0.5, 0.3333, 0.2309], ["N", 0.6667, 0.6667, 0.2309], ["N", 0.8333, 1.0, 0.2309], ["N", 0.6667, 0.1667, 0.2309], ["N", 0.8333, 0.5, 0.2309], ["N", 0.0, 0.8333, 0.2309], ["N", 1.0, 0.3333, 0.2309], ["H", 0.3333, 1.0, 0.2523], ["H", 0.1667, 0.1667, 0.2523], ["H", 0.3333, 0.5, 0.2523], ["H", 0.5, 0.8333, 0.2523], ["H", 0.6667, 0.6667, 0.2523], ["H", 0.6667, 0.1667, 0.2523], ["H", 0.8333, 0.5, 0.2523], ["H", 0.0, 0.8333, 0.2523], ["H", 1.0, 0.3333, 0.2523], ["O", 0.9028, 0.3872, 0.6909], ["N", 0.2846, 0.0945, 0.9597], ["O", 0.5415, 0.9388, 0.7357], ["O", 0.1917, 0.5808, 0.6689], ["Y", 0.8162, 0.8026, 0.8152], ["N", 0.9502, 0.3284, 0.8879], ["Y", 0.8535, 0.1539, 0.787], ["Y", 0.5034, 0.2061, 0.6521], ["O", 0.4124, 0.546, 0.6647], ["O", 0.6502, 0.2984, 0.9592], ["O", 0.7733, 0.7448, 0.8609], ["O", 0.8241, 0.1625, 0.6277], ["O", 0.1759, 0.4928, 0.9203], ["O", 0.0977, 0.7336, 0.7491], ["Y", 0.9871, 0.3277, 0.6525], ["O", 0.1636, 0.6892, 0.869], ["Y", 0.2007, 0.1974, 0.6523], ["Y", 0.8096, 0.6783, 0.7101], ["O", 0.4881, 0.0014, 0.6302], ["N", 0.5602, 0.1196, 0.6923], ["O", 0.3835, 0.8856, 0.9062], ["O", 0.987, 0.6874, 0.6845], ["O", 0.1172, 0.5388, 0.8044], ["Y", 0.2328, 0.4994, 0.7709], ["Y", 0.4751, 0.1071, 0.934], ["O", 0.0729, 0.236, 0.7764], ["O", 0.9932, 0.0196, 0.9642], ["Y", 0.7004, 0.6419, 0.9364], ["Si", 0.492, 0.9538, 0.704], ["Y", 0.6202, 0.808, 0.7528], ["O", 0.2147, 0.001, 0.6715], ["O", 0.5043, 0.8522, 0.6812], ["O", 0.3198, 0.8818, 0.7096], ["Y", 0.0844, 0.5825, 0.7093], ["O", 0.5963, 0.6118, 0.7339], ["O", 0.4995, 0.4871, 0.9594], ["Y", 0.9957, 0.8594, 0.6524], ["O", 0.1057, 0.2252, 0.9142], ["O", 0.649, 0.8279, 0.6243], ["Si", 0.0485, 0.85, 0.7588], ["Y", 0.4731, 0.4453, 0.8226], ["O", 0.844, 0.1918, 0.9591], ["N", 0.8908, 0.8562, 0.9096], ["O", 0.802, 0.5107, 0.7401], ["O", 0.3125, 0.651, 0.9628], ["O", 0.2427, 0.493, 0.7235], ["O", 0.0252, 0.453, 0.7494], ["Si", 0.286, 0.545, 0.6466], ["O", 0.5675, 0.007, 0.8442], ["O", 0.2279, 0.4367, 0.8733], ["O", 0.6728, 0.8252, 0.9576], ["O", 0.4132, 0.7226, 0.7735], ["Y", 0.927, 0.685, 0.8815], ["O", 0.4288, 0.627, 0.843], ["Si", 0.4044, 0.5483, 0.8736], ["O", 0.2731, 0.9637, 0.8657], ["Y", 0.5006, 0.8303, 0.8176], ["Y", 0.9596, 0.5577, 0.7785], ["O", 0.3848, 0.9307, 0.8007], ["O", 0.4679, 0.6323, 0.9022], ["Y", 0.6668, 0.9849, 0.6504], ["Y", 0.3055, 0.2892, 0.9395], ["O", 0.8704, 0.0058, 0.8573], ["O", 0.6727, 0.3434, 0.6268], ["O", 0.6698, 0.513, 0.68], ["Y", 0.4895, 0.8003, 0.931], ["O", 0.9897, 0.7973, 0.7908], ["Y", 0.0595, 0.8891, 0.9431], ["O", 0.0258, 0.035, 0.6268], ["O", 0.1813, 0.3726, 0.966], ["N", 0.7785, 0.5244, 0.909], ["N", 0.7166, 0.9126, 0.7939], ["O", 0.6141, 0.3041, 0.841], ["O", 0.3888, 0.2772, 0.6809], ["O", 0.1194, 0.8061, 0.9088], ["O", 0.4996, 0.9611, 0.9615], ["O", 0.3432, 0.6827, 0.6261], ["Y", 0.4149, 0.0764, 0.8333], ["O", 0.6661, 0.5953, 0.8024], ["Y", 0.254, 0.2027, 0.774], ["Y", 0.5985, 0.3609, 0.8856], ["O", 0.4246, 0.2485, 0.911], ["Y", 0.068, 0.4902, 0.8484], ["Si", 0.7655, 0.3695, 0.8255], ["O", 0.4718, 0.4488, 0.8684], ["Y", 0.6421, 0.6609, 0.651], ["N", 0.1945, 0.3864, 0.6301], ["Si", 0.2455, 0.8383, 0.8866], ["Y", 0.6125, 0.4594, 0.7634], ["Y", 0.8313, 0.3639, 0.9305], ["Si", 0.1733, 0.5054, 0.9534], ["O", 0.3533, 0.1993, 0.6233], ["O", 0.2048, 0.9908, 0.757], ["O", 0.9827, 0.4862, 0.6258], ["Y", 0.2889, 0.8283, 0.6555], ["O", 0.2381, 0.2405, 0.7287], ["O", 0.3555, 0.2203, 0.8143], ["Y", 0.3235, 0.1072, 0.7111], ["O", 0.748, 0.3845, 0.7922], ["O", 0.3877, 0.4314, 0.7796], ["O", 0.1472, 0.82, 0.6258], ["Y", 0.8774, 0.0508, 0.9335], ["Si", 0.8107, 0.8835, 0.8814], ["Y", 0.4079, 0.4511, 0.7066], ["O", 0.7043, 0.9321, 0.8986], ["O", 0.6585, 0.2046, 0.9027], ["Y", 0.7536, 0.1245, 0.8691], ["O", 0.0493, 0.2157, 0.6818], ["N", 0.8239, 0.6749, 0.6282], ["Y", 0.3364, 0.8677, 0.759], ["O", 0.0293, 0.503, 0.9626], ["O", 0.839, 0.2708, 0.8281], ["O", 0.8797, 0.7005, 0.963], ["O", 0.929, 0.8549, 0.7408], ["O", 0.7949, 0.819, 0.678], ["Si", 0.1046, 0.3556, 0.8987], ["Y", 0.8396, 0.5146, 0.6523], ["Y", 0.0465, 0.2653, 0.7251], ["O", 0.82, 0.1716, 0.7437], ["O", 0.8771, 0.5187, 0.8408], ["O", 0.5035, 0.2579, 0.743], ["Y", 0.725, 0.283, 0.7226]]}, "structure_after_r2scan": {"lattice_angstrom": [[9.567, 5.524, 0.0], [-9.567, 5.524, 0.0], [0.0, 0.0, 47.762]], "sites_fractional": [["Ga", 0.9968, 0.5006, 0.5881], ["Ga", 0.1601, 0.8311, 0.5875], ["Ga", 0.0017, 0.0055, 0.5885], ["Ga", 0.1682, 0.3415, 0.59], ["Ga", 0.3338, 0.6714, 0.5869], ["Ga", 0.3307, 0.1694, 0.5858], ["Ga", 0.5001, 0.5003, 0.5792], ["Ga", 0.6651, 0.8364, 0.5868], ["Ga", 0.4939, 0.001, 0.5889], ["Ga", 0.6695, 0.3368, 0.5881], ["Ga", 0.8326, 0.6692, 0.5899], ["Ga", 0.8318, 0.1677, 0.5882], ["N", 0.1652, 0.666, 0.5741], ["N", 0.3293, 0.9999, 0.5743], ["N", 0.1661, 0.1748, 0.5741], ["N", 0.3338, 0.5043, 0.5737], ["N", 0.4982, 0.8381, 0.574], ["N", 0.5026, 0.3346, 0.5728], ["N", 0.6661, 0.67, 0.5736], ["N", 0.8333, 0.002, 0.5744], ["N", 0.6631, 0.166, 0.5749], ["N", 0.8321, 0.5032, 0.5739], ["N", 0.9971, 0.8365, 0.5742], ["N", 0.9993, 0.3338, 0.5746], ["Ga", 0.1656, 0.6663, 0.5334], ["Ga", 0.3329, 0.9991, 0.5335], ["Ga", 0.1657, 0.1678, 0.5336], ["Ga", 0.3308, 0.5, 0.5324], ["Ga", 0.4998, 0.8346, 0.5333], ["Ga", 0.501, 0.3317, 0.532], ["Ga", 0.6695, 0.6693, 0.5324], ["Ga", 0.8344, 0.0011, 0.5336], ["Ga", 0.6662, 0.1662, 0.5338], ["Ga", 0.8335, 0.5008, 0.5336], ["Ga", 0.9995, 0.8339, 0.5337], ["Ga", 0.9998, 0.3334, 0.5339], ["N", 0.0, 0.5, 0.5197], ["N", 0.1667, 0.8333, 0.5197], ["N", 0.0, 0.0, 0.5197], ["N", 0.1667, 0.3333, 0.5197], ["N", 0.3333, 0.6667, 0.5197], ["N", 0.3333, 0.1667, 0.5197], ["N", 0.5, 0.5, 0.5197], ["N", 0.6667, 0.8333, 0.5197], ["N", 0.5, 0.0, 0.5197], ["N", 0.6667, 0.3333, 0.5197], ["N", 0.8333, 0.6667, 0.5197], ["N", 0.8333, 0.1667, 0.5197], ["Ga", 0.0, 0.5, 0.4787], ["Ga", 0.1667, 0.8333, 0.4787], ["Ga", 0.0, 0.0, 0.4787], ["Ga", 0.1667, 0.3333, 0.4787], ["Ga", 0.3333, 0.6667, 0.4787], ["Ga", 0.3333, 0.1667, 0.4787], ["Ga", 0.5, 0.5, 0.4787], ["Ga", 0.6667, 0.8333, 0.4787], ["Ga", 0.5, 0.0, 0.4787], ["Ga", 0.6667, 0.3333, 0.4787], ["Ga", 0.8333, 0.6667, 0.4787], ["Ga", 0.8333, 0.1667, 0.4787], ["N", 0.1667, 0.6667, 0.4653], ["N", 0.3333, 1.0, 0.4653], ["N", 0.1667, 0.1667, 0.4653], ["N", 0.3333, 0.5, 0.4653], ["N", 0.5, 0.8333, 0.4653], ["N", 0.5, 0.3333, 0.4653], ["N", 0.6667, 0.6667, 0.4653], ["N", 0.8333, 1.0, 0.4653], ["N", 0.6667, 0.1667, 0.4653], ["N", 0.8333, 0.5, 0.4653], ["N", 0.0, 0.8333, 0.4653], ["N", 1.0, 0.3333, 0.4653], ["Ga", 0.1667, 0.6667, 0.4243], ["Ga", 0.3333, 1.0, 0.4243], ["Ga", 0.1667, 0.1667, 0.4243], ["Ga", 0.3333, 0.5, 0.4243], ["Ga", 0.5, 0.8333, 0.4243], ["Ga", 0.5, 0.3333, 0.4243], ["Ga", 0.6667, 0.6667, 0.4243], ["Ga", 0.8333, 1.0, 0.4243], ["Ga", 0.6667, 0.1667, 0.4243], ["Ga", 0.8333, 0.5, 0.4243], ["Ga", 0.0, 0.8333, 0.4243], ["Ga", 1.0, 0.3333, 0.4243], ["N", 0.0, 0.5, 0.4109], ["N", 0.1667, 0.8333, 0.4109], ["N", 0.0, 0.0, 0.4109], ["N", 0.1667, 0.3333, 0.4109], ["N", 0.3333, 0.6667, 0.4109], ["N", 0.3333, 0.1667, 0.4109], ["N", 0.5, 0.5, 0.4109], ["N", 0.6667, 0.8333, 0.4109], ["N", 0.5, 0.0, 0.4109], ["N", 0.6667, 0.3333, 0.4109], ["N", 0.8333, 0.6667, 0.4109], ["N", 0.8333, 0.1667, 0.4109], ["Ga", 0.0, 0.5, 0.3699], ["Ga", 0.1667, 0.8333, 0.3699], ["Ga", 0.0, 0.0, 0.3699], ["Ga", 0.1667, 0.3333, 0.3699], ["Ga", 0.3333, 0.6667, 0.3699], ["Ga", 0.3333, 0.1667, 0.3699], ["Ga", 0.5, 0.5, 0.3699], ["Ga", 0.6667, 0.8333, 0.3699], ["Ga", 0.5, 0.0, 0.3699], ["Ga", 0.6667, 0.3333, 0.3699], ["Ga", 0.8333, 0.6667, 0.3699], ["Ga", 0.8333, 0.1667, 0.3699], ["N", 0.1667, 0.6667, 0.3565], ["N", 0.3333, 1.0, 0.3565], ["N", 0.1667, 0.1667, 0.3565], ["N", 0.3333, 0.5, 0.3565], ["N", 0.5, 0.8333, 0.3565], ["N", 0.5, 0.3333, 0.3565], ["N", 0.6667, 0.6667, 0.3565], ["N", 0.8333, 1.0, 0.3565], ["N", 0.6667, 0.1667, 0.3565], ["N", 0.8333, 0.5, 0.3565], ["N", 0.0, 0.8333, 0.3565], ["N", 1.0, 0.3333, 0.3565], ["H", 0.3333, 1.0, 0.3352], ["H", 0.1667, 0.1667, 0.3352], ["H", 0.3333, 0.5, 0.3352], ["H", 0.5, 0.8333, 0.3352], ["H", 0.6667, 0.6667, 0.3352], ["H", 0.6667, 0.1667, 0.3352], ["H", 0.8333, 0.5, 0.3352], ["H", 0.0, 0.8333, 0.3352], ["H", 1.0, 0.3333, 0.3352], ["Ga", 0.9977, 0.4964, 0.0013], ["Ga", 0.1723, 0.8356, 0.0081], ["Ga", 0.0004, 0.0064, 0.0016], ["Ga", 0.1679, 0.334, 0.0039], ["Ga", 0.3375, 0.6659, 0.0017], ["Ga", 0.3269, 0.1514, 0.9971], ["Ga", 0.5, 0.4944, 0.9979], ["Ga", 0.6702, 0.8308, 0.9967], ["Ga", 0.5052, 0.9931, 0.9986], ["Ga", 0.659, 0.3233, 0.997], ["Ga", 0.8393, 0.6675, 0.0002], ["Ga", 0.8331, 0.1688, 0.9976], ["N", 0.1669, 0.6643, 0.014], ["N", 0.342, 0.9975, 0.0146], ["N", 0.1696, 0.1673, 0.0143], ["N", 0.3388, 0.5013, 0.0144], ["N", 0.5047, 0.8284, 0.0132], ["N", 0.4948, 0.3252, 0.012], ["N", 0.6691, 0.6643, 0.012], ["N", 0.8294, 0.9996, 0.0128], ["N", 0.6663, 0.163, 0.0128], ["N", 0.83, 0.4949, 0.0122], ["N", 0.0046, 0.8375, 0.0142], ["N", 0.9981, 0.3313, 0.0144], ["Ga", 0.1668, 0.6646, 0.0555], ["Ga", 0.3374, 0.0029, 0.0552], ["Ga", 0.168, 0.1667, 0.0546], ["Ga", 0.3355, 0.5005, 0.0548], ["Ga", 0.5018, 0.8337, 0.0539], ["Ga", 0.4994, 0.3323, 0.0529], ["Ga", 0.6658, 0.6665, 0.0533], ["Ga", 0.8312, 0.0001, 0.0536], ["Ga", 0.667, 0.1667, 0.0534], ["Ga", 0.8314, 0.4981, 0.0537], ["Ga", 0.9987, 0.8339, 0.0554], ["Ga", 0.9984, 0.3317, 0.0547], ["N", 0.0, 0.5, 0.0678], ["N", 0.1667, 0.8333, 0.0678], ["N", 0.0, 0.0, 0.0678], ["N", 0.1667, 0.3333, 0.0678], ["N", 0.3333, 0.6667, 0.0678], ["N", 0.3333, 0.1667, 0.0678], ["N", 0.5, 0.5, 0.0678], ["N", 0.6667, 0.8333, 0.0678], ["N", 0.5, 0.0, 0.0678], ["N", 0.6667, 0.3333, 0.0678], ["N", 0.8333, 0.6667, 0.0678], ["N", 0.8333, 0.1667, 0.0678], ["Ga", 0.0, 0.5, 0.1088], ["Ga", 0.1667, 0.8333, 0.1088], ["Ga", 0.0, 0.0, 0.1088], ["Ga", 0.1667, 0.3333, 0.1088], ["Ga", 0.3333, 0.6667, 0.1088], ["Ga", 0.3333, 0.1667, 0.1088], ["Ga", 0.5, 0.5, 0.1088], ["Ga", 0.6667, 0.8333, 0.1088], ["Ga", 0.5, 0.0, 0.1088], ["Ga", 0.6667, 0.3333, 0.1088], ["Ga", 0.8333, 0.6667, 0.1088], ["Ga", 0.8333, 0.1667, 0.1088], ["N", 0.1667, 0.6667, 0.1222], ["N", 0.3333, 1.0, 0.1222], ["N", 0.1667, 0.1667, 0.1222], ["N", 0.3333, 0.5, 0.1222], ["N", 0.5, 0.8333, 0.1222], ["N", 0.5, 0.3333, 0.1222], ["N", 0.6667, 0.6667, 0.1222], ["N", 0.8333, 1.0, 0.1222], ["N", 0.6667, 0.1667, 0.1222], ["N", 0.8333, 0.5, 0.1222], ["N", 0.0, 0.8333, 0.1222], ["N", 1.0, 0.3333, 0.1222], ["Ga", 0.1667, 0.6667, 0.1631], ["Ga", 0.3333, 1.0, 0.1631], ["Ga", 0.1667, 0.1667, 0.1631], ["Ga", 0.3333, 0.5, 0.1631], ["Ga", 0.5, 0.8333, 0.1631], ["Ga", 0.5, 0.3333, 0.1631], ["Ga", 0.6667, 0.6667, 0.1631], ["Ga", 0.8333, 1.0, 0.1631], ["Ga", 0.6667, 0.1667, 0.1631], ["Ga", 0.8333, 0.5, 0.1631], ["Ga", 0.0, 0.8333, 0.1631], ["Ga", 1.0, 0.3333, 0.1631], ["N", 0.0, 0.5, 0.1765], ["N", 0.1667, 0.8333, 0.1765], ["N", 0.0, 0.0, 0.1765], ["N", 0.1667, 0.3333, 0.1765], ["N", 0.3333, 0.6667, 0.1765], ["N", 0.3333, 0.1667, 0.1765], ["N", 0.5, 0.5, 0.1765], ["N", 0.6667, 0.8333, 0.1765], ["N", 0.5, 0.0, 0.1765], ["N", 0.6667, 0.3333, 0.1765], ["N", 0.8333, 0.6667, 0.1765], ["N", 0.8333, 0.1667, 0.1765], ["Ga", 0.0, 0.5, 0.2175], ["Ga", 0.1667, 0.8333, 0.2175], ["Ga", 0.0, 0.0, 0.2175], ["Ga", 0.1667, 0.3333, 0.2175], ["Ga", 0.3333, 0.6667, 0.2175], ["Ga", 0.3333, 0.1667, 0.2175], ["Ga", 0.5, 0.5, 0.2175], ["Ga", 0.6667, 0.8333, 0.2175], ["Ga", 0.5, 0.0, 0.2175], ["Ga", 0.6667, 0.3333, 0.2175], ["Ga", 0.8333, 0.6667, 0.2175], ["Ga", 0.8333, 0.1667, 0.2175], ["N", 0.1667, 0.6667, 0.2309], ["N", 0.3333, 1.0, 0.2309], ["N", 0.1667, 0.1667, 0.2309], ["N", 0.3333, 0.5, 0.2309], ["N", 0.5, 0.8333, 0.2309], ["N", 0.5, 0.3333, 0.2309], ["N", 0.6667, 0.6667, 0.2309], ["N", 0.8333, 1.0, 0.2309], ["N", 0.6667, 0.1667, 0.2309], ["N", 0.8333, 0.5, 0.2309], ["N", 0.0, 0.8333, 0.2309], ["N", 1.0, 0.3333, 0.2309], ["H", 0.3333, 1.0, 0.2523], ["H", 0.1667, 0.1667, 0.2523], ["H", 0.3333, 0.5, 0.2523], ["H", 0.5, 0.8333, 0.2523], ["H", 0.6667, 0.6667, 0.2523], ["H", 0.6667, 0.1667, 0.2523], ["H", 0.8333, 0.5, 0.2523], ["H", 0.0, 0.8333, 0.2523], ["H", 1.0, 0.3333, 0.2523], ["O", 0.8933, 0.3787, 0.6903], ["N", 0.2852, 0.092, 0.9596], ["O", 0.5394, 0.9239, 0.7349], ["O", 0.1852, 0.5696, 0.6685], ["Y", 0.8142, 0.7926, 0.815], ["N", 0.9475, 0.3205, 0.8879], ["Y", 0.8489, 0.1417, 0.7871], ["Y", 0.4928, 0.1934, 0.6519], ["O", 0.4063, 0.5334, 0.6645], ["O", 0.6486, 0.2961, 0.9591], ["O", 0.7721, 0.7389, 0.8607], ["O", 0.8219, 0.1592, 0.627], ["O", 0.1723, 0.4878, 0.92], ["O", 0.0962, 0.7217, 0.7487], ["Y", 0.9826, 0.3238, 0.6525], ["O", 0.161, 0.6822, 0.8687], ["Y", 0.1954, 0.1913, 0.6523], ["Y", 0.8071, 0.6674, 0.7104], ["O", 0.4788, 0.9937, 0.6291], ["N", 0.5631, 0.1041, 0.6903], ["O", 0.3833, 0.8802, 0.9052], ["O", 0.9829, 0.6767, 0.6839], ["O", 0.1119, 0.5244, 0.804], ["Y", 0.228, 0.4872, 0.7705], ["Y", 0.4753, 0.105, 0.9338], ["O", 0.0687, 0.2241, 0.7763], ["O", 0.9921, 0.0158, 0.9638], ["Y", 0.7004, 0.6368, 0.9359], ["Si", 0.4896, 0.9394, 0.7033], ["Y", 0.6148, 0.7926, 0.7533], ["O", 0.2183, 0.9924, 0.6703], ["O", 0.4988, 0.8367, 0.6801], ["O", 0.3186, 0.873, 0.7091], ["Y", 0.0773, 0.5688, 0.7091], ["O", 0.5946, 0.5995, 0.7339], ["O", 0.4995, 0.4869, 0.9593], ["Y", 0.9934, 0.8509, 0.6529], ["O", 0.1057, 0.2202, 0.9145], ["O", 0.6487, 0.8314, 0.6248], ["Si", 0.0482, 0.8379, 0.7588], ["Y", 0.4672, 0.4393, 0.8216], ["O", 0.842, 0.1879, 0.9591], ["N", 0.891, 0.8515, 0.909], ["O", 0.7996, 0.4986, 0.7399], ["O", 0.3111, 0.6487, 0.9623], ["O", 0.2374, 0.4771, 0.723], ["O", 0.0211, 0.4405, 0.7489], ["Si", 0.2815, 0.5354, 0.6465], ["O", 0.5661, 0.9985, 0.8441], ["O", 0.2247, 0.428, 0.8734], ["O", 0.6739, 0.8247, 0.9573], ["O", 0.4071, 0.7099, 0.7734], ["Y", 0.9277, 0.681, 0.8814], ["O", 0.4213, 0.6169, 0.8424], ["Si", 0.4004, 0.5399, 0.8732], ["O", 0.2684, 0.9547, 0.8647], ["Y", 0.4996, 0.8226, 0.8176], ["Y", 0.9562, 0.5454, 0.7782], ["O", 0.391, 0.9278, 0.7998], ["O", 0.464, 0.6259, 0.9016], ["Y", 0.6583, 0.9893, 0.6504], ["Y", 0.306, 0.2863, 0.9395], ["O", 0.8678, 0.0003, 0.8571], ["O", 0.663, 0.3335, 0.6266], ["O", 0.6603, 0.5088, 0.68], ["Y", 0.4887, 0.7964, 0.9303], ["O", 0.9861, 0.7831, 0.7904], ["Y", 0.0574, 0.8855, 0.9423], ["O", 0.025, 0.0266, 0.6266], ["O", 0.1811, 0.3703, 0.9658], ["N", 0.7782, 0.5204, 0.9086], ["N", 0.7136, 0.9013, 0.7936], ["O", 0.6147, 0.2915, 0.8414], ["O", 0.3824, 0.2644, 0.681], ["O", 0.1199, 0.8016, 0.9087], ["O", 0.4983, 0.958, 0.9611], ["O", 0.3403, 0.6739, 0.626], ["Y", 0.4155, 0.0693, 0.833], ["O", 0.661, 0.5867, 0.8016], ["Y", 0.2466, 0.1893, 0.7743], ["Y", 0.5988, 0.3572, 0.8851], ["O", 0.426, 0.2481, 0.9109], ["Y", 0.065, 0.4821, 0.8482], ["Si", 0.7644, 0.3603, 0.8255], ["O", 0.4699, 0.4425, 0.8674], ["Y", 0.6395, 0.6664, 0.6527], ["N", 0.1884, 0.3787, 0.6295], ["Si", 0.2439, 0.8319, 0.886], ["Y", 0.6092, 0.445, 0.7633], ["Y", 0.8302, 0.3599, 0.93], ["Si", 0.1719, 0.5022, 0.9532], ["O", 0.3493, 0.1987, 0.6229], ["O", 0.2042, 0.9791, 0.7572], ["O", 0.9731, 0.4803, 0.6257], ["Y", 0.2816, 0.8174, 0.6557], ["O", 0.2337, 0.225, 0.7289], ["O", 0.3612, 0.2155, 0.8131], ["Y", 0.319, 0.0947, 0.7112], ["O", 0.7443, 0.3733, 0.7921], ["O", 0.383, 0.4185, 0.7782], ["O", 0.1424, 0.8103, 0.6254], ["Y", 0.8709, 0.0434, 0.9338], ["Si", 0.8096, 0.878, 0.881], ["Y", 0.4063, 0.4396, 0.7065], ["O", 0.7022, 0.9249, 0.8983], ["O", 0.6573, 0.2002, 0.9026], ["Y", 0.7518, 0.1183, 0.869], ["O", 0.0458, 0.2105, 0.6815], ["N", 0.8146, 0.6694, 0.6284], ["Y", 0.3362, 0.8573, 0.7587], ["O", 0.0279, 0.4996, 0.9624], ["O", 0.8394, 0.2631, 0.8278], ["O", 0.8788, 0.6976, 0.9628], ["O", 0.9312, 0.8449, 0.7404], ["O", 0.8005, 0.8139, 0.6792], ["Si", 0.1019, 0.3488, 0.899], ["Y", 0.8267, 0.5052, 0.6523], ["Y", 0.0434, 0.2518, 0.7254], ["O", 0.8178, 0.16, 0.7437], ["O", 0.8751, 0.511, 0.8402], ["O", 0.5069, 0.247, 0.7407], ["Y", 0.72, 0.2682, 0.7225]]}, "definitions": "The barrier for holes is the channel's valence edge less the insulator's, and that for electrons is the insulator's conduction edge less the channel's. By our own rule, the glass's valence edge passes over one filled level for every 20 anions, which in oxides usually puts it 0.2 to 0.7 eV under the highest, and with nitrogen can put it further. Its conduction edge passes over up to as many empty levels that are spread over fewer than ten atoms.", "run_times": ["r²SCAN and HSE06 on the channel's crystal (4 atoms): 11 s on 16 vCPUs (Intel Xeon).", "melt, quench and vibrations of the glass with PET-MAD, 6 runs (101 atoms): 1,606 to 2,241 s each on 4 vCPUs (AMD EPYC).", "r²SCAN relaxation of the glass in the DFT code, 6 runs (101 atoms): 169 to 1,424 s each on 16 vCPUs (Intel Xeon).", "levels of the glass in the DFT code, once with HSE06 and twice with dielectric-dependent PBE0, 6 runs (101 atoms): 273 to 439 s each on 16 vCPUs (Intel Xeon).", "melt and quench of the insulator on the channel with PET-MAD, 10 runs (290 atoms): 866 to 1,976 s each on 16 vCPUs (AMD EPYC, Intel Xeon).", "r²SCAN relaxation of the stack in the DFT code, 10 runs (380 atoms): 335 to 1,634 s each on 16 vCPUs (Intel Xeon)."]}